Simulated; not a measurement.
{"material": "amorphous W₆₇N₃₃", "nominal_atomic_percent": {"N": 33.0, "W": 67.0}, "how_its_cells_were_made": "The learned potential PET-MAD-S 1.6 cooled 6 melts of about 100 atoms (starting temperature 4100 to 4500 K) at 91 to 99 K/ps, with its pressure corrected to DFT's, to 45% of their starting temperature, and then to 300 K in a few ps. VASP, in r²SCAN at one k-point, without spin, then relaxed each glass's atoms and volume at 0 K. Springs keep nitrogen atoms from pairing while a cell is hot, so a real melt might lose that nitrogen as gas. So fast a quench leaves more disorder than a real glass has, and the composition may really crystallise or unmix.", "cell": "Number 1 of 6. One cell's values scatter about the glass's.", "atoms_in_the_cell": {"N": 32, "W": 65}, "structure": {"method": "A learned potential's quench, relaxed in r²SCAN by VASP.", "cubic_cell_side_angstrom": 10.906, "positions_angstrom": {"N": [[3.66, 6.92, 7.67], [2.99, 8.96, 5.87], [10.32, 10.84, 9.77], [2.04, 3.47, 7.49], [2.25, 3.99, 4.63], [0.47, 2.26, 0.68], [7.78, 6.14, 9.8], [5.14, 10.24, 1.32], [0.11, 10.66, 1.84], [1.72, 1.15, 9.07], [5.17, 5.33, 9.75], [4.57, 2.95, 8.07], [1.41, 8.79, 0.44], [1.38, 0.53, 5.16], [9.0, 7.81, 5.56], [6.36, 8.39, 4.31], [8.17, 4.01, 6.29], [4.23, 2.88, 10.83], [8.64, 5.74, 3.8], [3.53, 8.48, 2.36], [3.69, 6.65, 4.33], [9.32, 7.51, 1.82], [1.07, 7.66, 2.87], [0.41, 6.13, 4.91], [10.59, 3.95, 9.0], [9.04, 2.42, 10.46], [7.72, 9.83, 1.08], [3.53, 10.52, 10.15], [2.64, 0.76, 2.39], [9.54, 0.14, 3.83], [0.37, 4.5, 1.91], [6.2, 5.78, 6.56]], "W": [[3.84, 0.96, 0.67], [5.43, 10.28, 9.46], [6.53, 9.74, 2.8], [2.88, 2.76, 9.37], [4.4, 7.17, 9.63], [1.84, 8.06, 7.82], [8.89, 4.47, 10.0], [2.73, 10.49, 8.32], [2.16, 2.08, 4.08], [4.56, 0.57, 3.2], [6.99, 7.66, 6.15], [1.74, 7.63, 4.82], [9.46, 5.74, 5.85], [9.28, 7.18, 10.69], [8.98, 9.83, 5.28], [0.01, 1.97, 9.51], [6.67, 0.68, 0.64], [5.12, 1.09, 7.45], [4.38, 5.93, 6.02], [7.98, 3.06, 1.24], [6.54, 4.78, 3.12], [2.28, 2.81, 1.5], [8.46, 9.81, 10.06], [7.74, 1.63, 6.24], [1.54, 9.57, 2.35], [2.46, 5.32, 8.23], [10.12, 7.38, 3.74], [0.81, 4.32, 10.68], [0.19, 8.91, 9.69], [5.32, 3.07, 1.66], [8.65, 3.62, 4.27], [5.55, 2.44, 4.59], [3.61, 4.97, 0.3], [0.76, 9.73, 6.04], [1.61, 5.94, 2.06], [10.57, 2.69, 2.62], [6.47, 5.64, 0.44], [6.2, 10.52, 5.32], [10.4, 1.47, 5.06], [7.35, 10.11, 7.59], [6.24, 8.47, 0.55], [7.01, 7.85, 9.02], [3.71, 4.61, 3.39], [6.2, 3.73, 6.98], [4.3, 8.75, 4.24], [7.72, 1.69, 9.16], [9.33, 5.2, 1.9], [0.86, 4.45, 6.01], [4.6, 6.76, 2.13], [9.46, 8.12, 7.6], [3.44, 8.97, 0.47], [9.75, 0.94, 0.84], [7.87, 5.57, 7.84], [9.33, 9.67, 2.39], [9.83, 0.19, 7.74], [7.85, 1.22, 3.33], [10.83, 5.98, 8.49], [1.77, 6.88, 10.53], [4.65, 8.78, 7.3], [5.88, 3.44, 9.67], [3.64, 3.4, 6.17], [9.8, 3.22, 7.25], [1.39, 1.61, 7.02], [7.43, 7.26, 2.68], [3.45, 0.09, 5.68]]}}, "density": {"method": "The volume that VASP's r²SCAN gave after the learned potential's quench.", "known_error": "Against 31 measured amorphous metals it was 3% high on average, and its root-mean-square error in a change was 9%.", "g_per_cm3": 15.9}, "resistivity": {"method": "Calculated by the Kubo–Greenwood formula, in r²SCAN without spin, by our plane-wave PAW DFT code, at 500 eV on a shifted 3×3×3 mesh. The formula's delta function is broadened to a half-width of 0.1 eV at 1/e of its height. The conductivity is averaged over the axes. The structure is VASP's relaxed one, with no thermal motion, so the temperature enters only by the Fermi function. Spin–orbit coupling, localisation beyond the cell, and a real sample's impurities, voids and surfaces are left out.", "known_error": "It narrowly missed our bar on 93 measured amorphous metals with under 40% of Mn, Fe and Co. It was about 10% low on average, and the root-mean-square error of the logarithm was 26% (32% among films), against 53% for one constant. By a split made afterwards, the 71 that are based on transition metals give 21% against 28%, with 83% of clearly different pairs in the right order, where our bar is 85%. All ten that measure over 300 µΩ cm came out at 0.4 to 0.7 of that. Only one of the 93 held nitrogen, and none was a boride or phosphide of an early transition metal.", "at_300_k_microohm_cm": 199.0, "at_other_broadenings_microohm_cm": {"0.05 eV": 207.0, "0.2 eV": 207.0, "0.4 eV": 197.0}, "notes_on_the_results": {"cautions": ["Among the checked alloys that were calculated at 100 to 200 µΩ cm, one constant did as well as this method (22%), so a small difference from another such alloy may not be real."]}}, "density_of_states": {"method": "Our sums over the same levels, in r²SCAN without spin, by our plane-wave PAW DFT code, each broadened by exp(−x²/s²) with s = 0.15 eV, and counting both spins.", "known_error": "It wasn't checked against measurements. A measured Sommerfeld coefficient is larger than the bare one, by the electrons' coupling to vibrations and spins.", "at_the_fermi_level_per_ev_and_atom": 0.45}, "run_times": ["r²SCAN ground state and Kubo–Greenwood sums in our DFT code (97 atoms): 151 s on 16 vCPUs (AMD EPYC)."]}